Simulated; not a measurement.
{"formula": "LaYNi2Ga2", "space_group": "P-3m1", "property": "relaxed structure and formation energy", "method": {"name": "r²SCAN", "program": "dft", "known_error": "On alloys and other crystals with few anions or none in our tests, it missed measured formation enthalpies by 0.05 eV per atom and volumes by 1.5% on average. Its competing phases and elements may have used any of our builds. Put on one zero, their energies agreed within 0.13 meV per atom in nine of ten, but about one magnetic run in fifty ended in another state."}, "notes": ["A learned potential took the relaxation's first steps, and DFT finished it. No distortion of lower symmetry was looked for, except any that an order of spins or orbitals brings, so the crystal may be unstable against one.", "The hull is built from a list of measured and predicted phases of these elements, in the same method. Most of those were relaxed by a learned potential and then loosely by DFT, which in a few left the potential's cell as it was.", "In our tests the cohesive energies of 22 transition metals missed by 0.4 eV per atom on average, and a compound carries its elements' errors in proportion.", "The states at the Fermi level are averaged over about 0.1 eV.", "Our list of phases has no other structure of this formula, so none was compared."], "structure": {"cell": {"a": 4.269, "c": 7.553}, "sites": [["La", "1a", 0, 0, 0], ["Y", "1b", 0, 0, 0.5], ["Ni", "2d", "1/3", "2/3", 0.2787], ["Ga", "2d", "1/3", "2/3", 0.7244]], "relaxed_in": "r²SCAN", "before_relaxation": {"source": "a calculated one from the Alexandria database", "space_group": "P-3m1", "cell": {"a": 4.337, "c": 7.369}, "sites": [["La", "1a", 0, 0, 0], ["Y", "1b", 0, 0, 0.5], ["Ni", "2d", "1/3", "2/3", 0.2762], ["Ga", "2d", "1/3", "2/3", 0.7245]]}}, "values": {"formation_energy_eV_per_atom": -0.575, "energy_above_hull_meV_per_atom": 62, "cohesive_energy_eV_per_atom": 4.41, "band_gap_eV": 0.0, "states_at_fermi_level_per_eV_per_atom": 1.01, "unenhanced_sommerfeld_coefficient_mJ_per_K2_per_mol_of_atoms": 2.38, "density_g_per_cm3": 6.75, "volume_Å3_per_atom": 19.86, "magnetic_order": "none", "dimensions_of_bonding": 3, "is_polar": false, "nearest_neighbours_Å": {"Ni–Ga": 2.46, "Y–Ni": 2.98, "La–Ga": 3.23}, "neighbours": {"La": "6 Ga at 3.23 Å, 6 Ni at 3.24 Å and 2 Y at 3.78 Å", "Y": "6 Ni at 2.98 Å, 6 Ga at 2.99 Å and 2 La at 3.78 Å", "Ni": "3 Ga at 2.46 Å, 3 Y at 2.98 Å and 3 La at 3.24 Å", "Ga": "3 Ni at 2.46 Å, 3 Y at 2.99 Å and 3 La at 3.23 Å"}, "lowest_mixture_of_other_formulas": [{"formula": "LaNiGa", "space_group": "P2_1/c", "share_of_atoms": 0.5, "formation_energy_eV_per_atom": -0.615, "structure_is_from": "the Materials Project"}, {"formula": "YNiGa", "space_group": "Pnma", "share_of_atoms": 0.5, "formation_energy_eV_per_atom": -0.658, "structure_is_from": "the Materials Project"}], "energy_above_that_mixture_meV_per_atom": 62}, "notes_on_the_results": {"notes": ["The formation energy is relative to double hcp La, hcp Y (ferromagnetic in r²SCAN, unlike the real metal; the moments lower that metal by about 40 meV per Y atom), ferromagnetic fcc Ni and α-Ga.", "No lower state came from starting with parallel or opposed spins."]}, "run_times": {"relaxation_and_ground_state": ["The learned potential PET-OMat, first guess at the structure, which DFT may not use (6 atoms): 11 s on 4 vCPUs (AMD EPYC).", "r²SCAN single point, 14 runs: from 8 s (6 atoms, 108 k-points, spin-polarised) to 30 s (12 atoms, 192 k-points, spin-polarised, light settings) on 4 vCPUs (AMD EPYC), summing to 3.8 min.", "r²SCAN single point, 3 runs (12 atoms, 160 k-points, spin-polarised, light settings): 10 to 16 s each on 16 vCPUs (AMD EPYC), summing to 40 s.", "r²SCAN relaxation (6 atoms, 375 k-points, 7 steps): 19 s on 4 vCPUs (AMD EPYC).", "r²SCAN single point with band energies (6 atoms, 450 k-points, bands at 237 k-points): 25 s on 4 vCPUs (AMD EPYC).", "Together these used 29 vCPU-minutes."]}}